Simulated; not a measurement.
{"formula": "FePd8Au2", "space_group": "C2/m", "property": "magnetocrystalline anisotropy and orbital moments", "method": {"name": "r²SCAN with spin–orbit coupling, in the projected form, by second variation, summed by tetrahedra", "program": "dft", "known_error": "On 20 ferromagnetic metals in our tests, given their measured structures and orders, it had the measured easy direction for 16 and the anisotropy constant within a factor of two for 10, but another order can reverse its sign. r²SCAN has no unique form for spins that can tilt. On 60 random magnets with small cells, in the DFT code but with smearing, older PAW data and coarser k-meshes, the spin–orbit part in its multicollinear form, which we trust less, differed from the projected form's by a median of 21%, and had the other sign for 6. In the projected form, second variation came within 10% of self-consistent runs for 56 of the 58 of those that had both."}, "notes": ["The anisotropy is for 0 K, and includes the dipolar energy. We haven't tested the orbital moments against measurements.", "An element's sites are numbered as they come in the structure.", "The remaining notes are on the crystal's structure and ground state.", "r²SCAN puts the magnetic metals Cr, Fe and Co too low in energy beside many of their compounds, so one that has been made can seem unstable, most of all where that element is among its competing phases.", "r²SCAN can give a metal moments that are too large, or that the real one lacks, and can choose the wrong order."], "caution": "Some of these results are doubtful; see the notes after them.", "structure": {"cell": {"a": 14.146, "b": 3.944, "c": 6.223, "beta": 105.5}, "sites": [["Fe", "2a", 0, 0, 0], ["Pd", "4i", 0.0872, 0, 0.4409], ["Pd", "4i", 0.1768, 0, 0.9087], ["Pd", "4i", 0.3689, 0, 0.8295], ["Pd", "4i", 0.4568, 0, 0.27], ["Au", "4i", 0.2747, 0, 0.3612]], "relaxed_in": "r²SCAN", "starting_structure": "a calculated one from the Alexandria database"}, "values": {"anisotropy_constant_MJ_per_m3": 0.022, "anisotropy_energy_meV_per_magnetic_atom": 0.023, "easy_axis": "b", "hard_axis": "[0.07 0 1]", "direction_is_clear_of_the_k_point_error": false, "spin_magnetisation_T": 0.4, "orbital_moments_μB": {"spins along b": {"Fe": 0.067, "Pd1": 0.03, "Pd2": 0.031, "Pd3": 0.029, "Pd4": 0.035, "Au": 0.018}, "spins along [401]": {"Fe": 0.062, "Pd1": 0.027, "Pd2": 0.031, "Pd3": 0.032, "Pd4": 0.035, "Au": 0.016}}}, "ground_state": {"method": "r²SCAN", "program": "dft", "energy_above_hull_meV_per_atom": 6, "magnetic_order": "ferromagnetic"}, "notes_on_the_results": {"notes": ["Spin–orbit coupling is added to the collinear state by second variation. In r²SCAN the spin moments within atomic spheres are Fe 3.64, Pd1 0.25, Pd2 0.28, Pd3 0.29, Pd4 0.32, Au 0.04 μB. The magnetic atoms are taken to be those of Fe.", "The easiest direction comes out as b. Spins along [401] cost 0.0234 meV per magnetic atom more, and along [0.07 0 1], the hardest, 0.2295. The barrier between the first two is K = 0.0224 MJ/m³, to within about 0.0341 from the k-points and how they are summed. K is too near its error, so which direction is easier isn't settled.", "In meV per magnetic atom, the energy along [401] less that along b is made of +0.046 from spin–orbit coupling in second variation with smearing, −0.055 from removing the smearing and +0.032 from the dipolar fields between the atoms (without a sample's shape). Half the change in each element's spin–orbit energy is Fe +0.115, Pd +0.231, Au −0.256. That splits what two elements cause together equally between them, and would add up to the first part if second order were exact. The shares leave out what removing the smearing adds, so they are at best a rough guide to which element causes the anisotropy.", "Orbital moments are means over a site's atoms, projected on orthogonalised (Löwdin) atomic orbitals, in second variation, and positive where parallel to the atom's spin.", "The anisotropy field 2|K|/M would be 0.139 T and the hardness 0.41, but no field, magnetic hardness or energy product is given as a value, since K's sign isn't settled.", "The elements' parts nearly cancel, so second variation may be far off a self-consistent result.", "The dipolar part is summed over the spin density of the run without spin–orbit coupling. It leaves out each atom's field on itself, taking an atom to be all the points that lie nearest to it.", "In its projected form, r²SCAN sees the spin density only along the direction that is being tested, so a tilt of the spins away from that direction has no exchange field.", "The finest k-mesh has 6,075 points. The directions' energies are summed on it by tetrahedra, which have no smearing but converge more slowly with the k-mesh. The density, the spin and orbital moments and the elements' shares have a Gaussian smearing of 0.1 eV. The PAW data and the cutoff, of 561 eV, are the defaults of the DFT code."]}, "run_times": {"this_property": ["r²SCAN single point (11 atoms, 225 k-points, spin-polarised): 37 s on 8 vCPUs (Intel Xeon).", "NumPy and SciPy, dipolar sum over the spin density: 7 s on 8 vCPUs (Intel Xeon).", "r²SCAN single point with force-theorem magnetic anisotropy, continued from the converged state, 2 runs (11 atoms, 225 k-points, spin-polarised): 6.8 min (1,800-point k-mesh for the non-self-consistent bands) and 17 min (6,075-point k-mesh for the non-self-consistent bands) on 8 vCPUs (Intel Xeon).", "Together these used 3.3 vCPU-hours."]}}